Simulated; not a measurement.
{"formula": "NaLi2InCl6", "space_group": "R3", "property": "Bader charges", "method": {"name": "r²SCAN, with Bader's analysis of the density", "program": "our DFT code", "known_error": "In our tests on over 100 crystals, our DFT code's and VASP's mean charges of an element differed by 0.01 e in the median, and by about 0.3 e at most, in perchlorates, where our DFT code's match a calculation with all the electrons."}, "notes": ["A Bader charge is not an oxidation state: in a salt it's usually smaller, and in an alloy it also counts how the atoms share the space.", "Our own script averages the atoms' charges, and gives any maximum of the density on a bond between two like atoms of a non-metal or metalloid to those atoms.", "The remaining notes are on the crystal's structure and ground state.", "The gap of a halide in r²SCAN is typically 25 to 35% too narrow, by our tests."], "structure": {"cell": {"a": 6.516, "c": 18.01}, "sites": [["Na", "3a", 0, 0, 0], ["Li", "3a", 0, 0, 0.1976], ["Li", "3a", 0, 0, 0.7035], ["In", "3a", 0, 0, 0.5102], ["Cl", "9b", 0.003, 0.3429, 0.7713], ["Cl", "9b", 0.045, 0.6955, 0.2659]], "relaxed_in": "r²SCAN", "starting_structure": "a calculated one from the Alexandria database"}, "values": {"mean_charges_e": {"Na": 0.89, "Li": 0.92, "In": 1.76, "Cl": -0.75}, "mean_basin_volumes_Å3": {"Na": 9.1, "Li": 3.8, "In": 13.7, "Cl": 31.6}}, "ground_state": {"method": "r²SCAN", "program": "our DFT code", "energy_above_hull_meV_per_atom": 10, "magnetic_order": "none"}, "run_times": {"this_property": ["Our DFT code, r²SCAN single point with Bader charges (10 atoms, 200 k-points): 18 s on 4 vCPUs (Intel Xeon)."]}}